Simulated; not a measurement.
{"formula": "ZrIrPtIn", "space_group": "I-4m2", "property": "optical response and colour of a metal", "method": {"name": "r²SCAN", "program": "dft", "known_error": "In our tests on 21 metals, its reflectance near 633 nm missed the measured one by 4 percentage points in the median, but by 19 to 28 in copper, TiN and AuAl₂, and in an earlier test by 38 in VN."}, "notes": ["The spectrum is that of independent particles, without local fields or spin–orbit coupling. The free electrons' damping isn't calculated, but taken as 0.1 eV. The transitions between bands are smeared by 0.1 eV, and their lifetimes, which would smooth peaks and dips, are left out.", "A reflectance is a flat surface's at normal incidence, and the colour is that of its mirror reflection in daylight. They and ε are means over polarisations. The film is free-standing and has that mean ε, and the sunlight is AM1.5G. The sphere is far smaller than the wavelength, and a value for a range is a mean over photon energy.", "The lowest plasmon is taken as the first energy at which ε₁ rises through zero with an ε₂ under 2, or under 5 if that zero is sharp. The strongest peak of energy loss can lie far higher. Over 8 eV ε₁ often grazes zero, so the plasmon can be many eV wide, and another zero could have counted. Its energy hasn't been tested against measurement."], "structure": {"cell": {"a": 4.23, "c": 7.751}, "sites": [["Zr", "2a", 0, 0, 0], ["Ir", "2c", 0, 0.5, 0.25], ["Pt", "2d", 0, 0.5, 0.75], ["In", "2b", 0, 0, 0.5]], "relaxed_in": "r²SCAN", "starting_structure": "a calculated one from the Alexandria database"}, "values": {"unscreened_plasma_energy_of_free_electrons_eV": 2.09, "least_unscreened_plasma_energy_over_polarisations_eV": 1.74, "polarisation_of_plasmon_and_onset": "along c", "lowest_plasmon_eV": 14.0, "interband_onset_eV": null, "reflectance_percent": {"450 nm": 55, "550 nm": 55, "633 nm": 55, "650 nm": 55}, "permittivity_at_633_nm": {"ε1": 11, "ε2": 26}, "interband_ε2": {"0.5 eV": 48, "0.75 eV": 35, "1 eV": 31, "1.25 eV": 28, "1.5 eV": 25, "2 eV": 25, "3 eV": 18, "5 eV": 14}, "colour_CIELAB": {"L*": 79, "a*": 0, "b*": 1, "C*": 1}, "sunlight_absorbed_by_an_opaque_piece_percent": 45, "daylight_through_a_10_nm_film_percent": 17, "width_of_hyperbolic_range_eV": 0.0, "absorption_of_a_small_sphere_in_water_um2_per_um3": {"400 to 700 nm": 10, "700 to 1350 nm": 3.3}, "mean_interband_ε2_from_800_to_2500_nm": 32}, "ground_state": {"method": "r²SCAN", "program": "dft", "energy_above_hull_meV_per_atom": 59, "magnetic_order": "none"}, "notes_on_the_results": {"notes": ["The free electrons' plasma energy is 2.09 eV (1.7 across c and 2.7 along c). The plasmon is given for light polarised along c, where the crystal conducts best. That polarisation's ε₁ first rises through zero at 0.22 eV, but with an ε₂ of 105 that is too damped to count as a plasmon. The lowest zero that is sharp, or has little loss, is the plasmon at 14.00 eV.", "For light polarised along c, the ε₂ of the transitions between bands is already over 1 at 0.3 eV, the lowest energy that is looked at, so no onset is given. A clear window, in which it stays under 1 just above the plasmon, is looked for only where the plasmon lies under 5 eV.", "At 633 nm, by axis, ε is 19 + 23i across c and −4.0 + 30i along c. Depending on the polarisation, it reflects 52% across c and 62% along c, a contrast of 11 points by the unrounded values.", "The absorption of a small sphere of it in water has no strong, clear peak between 0.5 and 5 eV, but rises to 38 μm² per μm³ by 5 eV. The sphere's plasmon needs ε₁ near −3.5 and a small ε₂.", "From 1.79 eV to 2.41 eV, ε₁ is negative for one polarisation and positive for another, and that is the widest of several such stretches. But to count as hyperbolic it has to be larger in size than ε₂ in both, and no such range is 0.05 eV wide. Within that stretch it comes nearest at 2.12 eV, where ε is 18 + 25i across c and −6.2 + 22i along c."]}, "run_times": {"this_property": ["r²SCAN single point with independent-particle optics (4 atoms, 800 k-points, 400-point k-mesh for the optics, 68 bands, k·p interpolation between the k-points): 36 s on 4 vCPUs (AMD EPYC)."]}}